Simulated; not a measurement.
{"step": "Rh(EtCp)(chd)* → Rh(cyclo[C(CHCH3)CHCHCHCH])(chd)* + H*", "covered_by": "O*, 12 in the cell, or 7.6 a nm²", "abbreviations": {"EtCp": "ethylcyclopentadienyl, C7H9", "chd": "1,3-cyclohexadiene, C6H8"}, "face": "Rh(111)", "about": "Part of a network of reactions for the thermal atomic layer deposition of Rh on itself. The slab was cut from the crystal at rev-vdW-DF2's lattice (a = 3.811 Å), and is 6.6 Å thick, with its lowest 50% of atoms held. In rev-vdW-DF2's tests of this slab with Cl, CO and an adatom, a finer k-mesh than the energies' moved an energy of adsorption by up to 0.01 eV (0.6%), a wider cell (where the site was the same) by 0.04 eV (2.1%), and more held layers by 0.06 eV (3.0%), where the percentages are of those energies' mean size. The clean slab has no moment in rev-vdW-DF2, but r²SCAN+rVV10 has a magnetic state that is 3 meV an atom lower, which isn't used.", "method": "Plane-wave PAW DFT in our DFT code. rev-vdW-DF2 made the structures and vibrations, from starts that learned potentials proposed, and r²SCAN+rVV10, optB88-vdW and RPBE are single points on those structures. optB88-vdW is close kin to rev-vdW-DF2, so their agreement shows little. RPBE has no dispersion, so it binds large fragments too weakly, to the slab and to each other. A star marks what is adsorbed. Energies are electronic, with no zero-point energy unless they say so. PET-MAD ran with D3 dispersion. The slab is Rh100, with its lowest 50 atoms held, in a cell of 1.57 nm² by 27.5 Å, with a dipole correction. Its k-mesh is 2×2 shifted for structures and 3×3 for energies, which are extrapolated from a Gaussian smearing of 0.2 eV. Each energy had a search for lower electronic states. rev-vdW-DF2's also tested for a magnet, and the other methods have spin only where it found one. In a bond or a structure the slab's atoms are marked (s) and the layer's (l), and z is from the slab's highest atom under the layer alone. Atoms count as bonded within 1.22 times the sum of their covalent radii plus 0.1 Å, and hollows of different stacking aren't told apart. Wavenumbers are with the slab held still, so by the reduced mass the stretch of a bond to one of its atoms is too low, by up to about half where that atom is much the lighter. The layer is held still too, so the stretch of a heavy atom's bond to one of its light atoms can be several times too low. The layer's copies are spectators, and whatever the equation names is added to them. Every structure has that same count, which stay whole on the slab but are arranged anew, and its energy is taken against the layer alone, as its own search arranged it, which needn't be the lowest way. What is added can squeeze the spectators into the rest of a small cell, which can cost more than on a wide face at this coverage. Only a metal atom that is added, bare or in a complex, may bond to spectators, and not if one of its ligands is their like. Any other bond to one counts as another species, and so as another step. Whether such a layer would form, or last at a process's temperature, isn't tested here. Each reactant and product is at its lowest found, in a cell of its own with the whole layer. But Rh(EtCp)(chd)* was sought by landing the free molecule, so a lower form may lie behind a barrier. A path may pass through such a form, and the values still count from the given one.", "the_layer_alone_in_rev-vdW-DF2": {"copies_by_their_bonds": {"O to 3 Rh": 12}}, "search": "The learned potential PET-MAD began 18 scans and 40 guesses with the bonds half made, tried tops in 64 further arrangements of the spectators, and refined the lowest. DFT tried 3 of its lowest paths, and a lower one may exist. Moves between sites, of the spectators too, are taken to be faster than the step.", "known_errors": ["Against 15 barriers of small molecules on Ru, Rh, Ir and NiAl, derived from measurements (three are those of functionals that match molecular beams, one of them RPBE), the mean absolute error was 0.41 eV (46% of the mean size) in rev-vdW-DF2, 0.50 (55%) in r²SCAN+rVV10, 0.35 (39%) in optB88-vdW and 0.16 (18%) in RPBE. On average rev-vdW-DF2 put the 7 from the gas 0.56 eV (77%) too low, the 5 splittings on the surface 0.29 eV (31%) too low and the 3 recombinations 0.28 eV (22%) too high. In rev-vdW-DF2, 29 differences between them of over 0.2 eV (0.87 on average) were 58% off, and 86% had the right sign. So rev-vdW-DF2 missed our pass mark (0.2 eV and 25%, with differences under 50% off and 85% right in sign). RPBE met it. Trends between faces are barely tested. No measured case had a halogen, a precursor or a large ligand, or was on Mo or a silicide.", "In all 26 whole reactions that were checked against tabulated enthalpies (of metal halides, carbonyls and RuO₄), all four methods put the way from the gaseous precursor to the film too far uphill, by a mean 1.6 to 1.9 eV a molecule (47% to 57% of the mean size). Their spread doesn't show this error, and how it's shared among the steps is unknown.", "That check is of clean faces. Among spectators only two values were checked, water's binding among O on Ru and CO's barrier to burning among O on Rh (with 0.44 of a layer, against the measured 0.5), and the mean absolute error was 0.18 eV (20% of the mean size) in rev-vdW-DF2, 0.33 (37%) in r²SCAN+rVV10, 0.18 (21%) in optB88-vdW and 0.27 (30%) in RPBE. These are too few for a pass.", "A lower arrangement may exist. A fragment that is no step's reactant has seldom had such a start.", "Of 161 random states and tops on covered faces, a search twice as long from another seed found one lower by over 0.1 eV for 29 (18%), by 1.12 eV at most, and only a higher one for 25. It found one for 1 of the 2 that had none.", "In 14 random cases with no spin in the narrower cells, VASP's r²SCAN+rVV10 gave the saddles' heights over their two ends within 0.008 eV of this program's on average (1.0% of their mean size), and 0.04 eV at worst."], "outcome": "The top is a saddle that was converged on DFT's forces, with a negative curvature along its mode. DFT relaxations from its two sides gave the structures before and after it. Those could stop at 0.05 eV/Å, so either may be a shelf and no true minimum.", "top_above_the_reactants_eV": {"covered": {"r²SCAN+rVV10": 0.24, "optB88-vdW": 0.99, "RPBE": 2.09}, "clean": {"rev-vdW-DF2": 0.36, "r²SCAN+rVV10": 0.32, "optB88-vdW": 0.45, "RPBE": 0.55}}, "top_above_the_free_molecule_eV": {"covered": {"r²SCAN+rVV10": -1.17, "optB88-vdW": -0.53, "RPBE": 2.07, "signs": "differ, but only by RPBE's"}, "clean": {"rev-vdW-DF2": -1.14, "r²SCAN+rVV10": -1.59, "optB88-vdW": -1.07, "RPBE": 1.1}}, "rise_of_the_top_from_the_clean_face_eV": {"r²SCAN+rVV10": 0.42, "RPBE": 0.97, "signs": "agree"}, "rates": {"about": "By transition-state theory, at kT/h over the highest in free energy of the top and the two sides, with no tunnelling, diffusion or count of equivalent paths. Where two fragments meet, a constant is per site, and is to be multiplied by both coverages. The adsorbate's atoms vibrate harmonically on a rigid slab, with imaginary modes and those under 50 cm⁻¹ raised to that, which understates the entropy of what is loosely bound. They leave out the layer's own vibrations and the entropy of its arrangements. The products apart have no energy here, so no rise to them is counted.", "°C": [200, 300, 400], "forward": {"rev-vdW-DF2_zero_point_change_to_the_top_eV": -0.2, "rev-vdW-DF2_prefactor_over_the_top_at_300_°C_per_s": "4.9e+11", "log10_rate_constant_per_s": {"rev-vdW-DF2": [6.4, 7.3, 8.0], "r²SCAN+rVV10": [11.2, 11.3, 11.4], "optB88-vdW": [3.2, 4.8, 5.9], "RPBE": [-8.5, -4.9, -2.4], "range": [19.7, 16.2, 13.8], "range_without_RPBE": [8.0, 6.5, 5.5]}}, "from_the_gas": {"about": "Of an ideal gas that is trapped at every collision, and then either leaves or takes this step, on 15 sites a nm². It assumes a free way to where the path begins, which may be a ready hole in the layer, so the real chance may be orders of magnitude lower.", "collisions_per_site_and_s_at_10_Pa": [4900.0, 4400.0, 4100.0], "log10_chance_per_collision_if_the_way_in_is_free": {"rev-vdW-DF2": [0.0, -0.2, -0.6], "r²SCAN+rVV10": [0.0, 0.0, 0.0], "optB88-vdW": [0.0, -0.3, -0.7], "RPBE": [-26.5, -22.7, -20.1], "range": [26.5, 22.7, 20.1], "range_without_RPBE": [0.0, 0.3, 0.7]}}}, "in_rev-vdW-DF2": {"apart": {"Rh(EtCp)(chd)*": "no bond to the slab"}, "along_the_path": {"before": {"eV_against_the_top_on_the_structures_mesh": -0.43, "parting_C6–H8_Å": 1.13, "bonded": "C to 1 Rh (×4)"}, "top": {"eV_against_the_top_on_the_structures_mesh": 0.0, "parting_C6–H8_Å": 1.5, "bonded": "C to 1 Rh (×4); H to 1 Rh"}, "after": {"eV_against_the_top_on_the_structures_mesh": -0.44, "parting_C6–H8_Å": 2.32, "bonded": "C to 1 Rh (×5); H to 3 Rh"}}, "at_the_top": {"bonds_to_the_slab_Å": {"C6–Rh(s)": [2.35], "H8–Rh(s)": [1.66], "C10–Rh(s)": [2.23], "C12–Rh(s)": [2.38], "C16–Rh(s)": [2.29]}, "own_bonds_Å": {"C2–C6": 1.52, "Rh1–C9": 2.29, "C6–C9": 1.47, "Rh1–C10": 2.37, "C9–C10": 1.47, "Rh1–C12": 2.31, "C10–C12": 1.47, "Rh1–C14": 2.19, "C12–C14": 1.45, "Rh1–C16": 2.32, "C9–C16": 1.47, "C14–C16": 1.46, "Rh1–C18": 2.12, "Rh1–C20": 2.11, "C18–C20": 1.44, "Rh1–C22": 2.14, "C20–C22": 1.43, "C22–C24": 1.51, "C24–C27": 1.54, "Rh1–C30": 2.17, "C18–C30": 1.42, "C27–C30": 1.51}, "bader_charge_e": 0.42, "bader_charges_e": {"Rh1": 0.46, "C2": 0.03, "C6": -0.06, "C9": -0.1, "C10": -0.15, "C12": -0.14, "C14": -0.13, "C16": -0.16, "C18": -0.08, "C20": -0.08, "C22": -0.06, "C24": 0.06, "C27": 0.06, "C30": -0.08}, "work_function_eV": {"the_layer_alone": 6.37, "with_it": 4.28}, "wavenumbers_cm-1": "874i 30 37 54 70 83 89 91 123 132 165 208 227 232 245 284 293 328 348 372 408 424 440 485 506 514 545 565 591 613 762 773 774 787 815 825 831 846 857 871 900 909 928 946 962 972 983 997 1000 1013 1022 1036 1055 1103 1109 1132 1150 1167 1192 1221 1244 1254 1288 1305 1306 1326 1334 1362 1381 1394 1408 1415 1429 1441 1447 1451 1733 2903 2916 2931 2938 2965 2983 3007 3039 3043 3051 3077 3083 3094 3101 3106 3133", "to_the_nearest_spectators_Å": ["H15–O(l) 2.27", "H13–O(l) 2.32", "H5–O(l) 2.40"], "structure_Å": "Rh1 0.00 0.00 4.08; C2 0.81 -3.51 2.98; H3 1.81 -3.31 2.58; H4 0.81 -3.25 4.05; H5 0.62 -4.59 2.89; C6 -0.28 -2.72 2.28; H7 -1.27 -2.92 2.72; H8 -0.87 -3.58 1.21; C9 -0.11 -1.27 2.17; C10 -1.20 -0.29 2.05; H11 -2.23 -0.49 2.33; C12 -0.60 1.06 2.11; H13 -1.16 1.96 2.33; C14 0.83 0.90 2.26; H15 1.55 1.69 2.40; C16 1.16 -0.52 2.14; H17 2.13 -0.94 2.40; C18 -0.98 -0.15 5.95; H19 -2.07 -0.17 5.97; C20 -0.27 1.09 5.86; H21 -0.79 2.05 5.83; C22 1.14 0.96 5.62; H23 1.67 1.87 5.32; C24 1.97 -0.10 6.28; H25 2.88 -0.27 5.68; H26 2.33 0.27 7.26; C27 1.18 -1.42 6.44; H28 1.73 -2.26 6.00; H29 1.05 -1.67 7.51; C30 -0.18 -1.32 5.79; H31 -0.72 -2.26 5.64; Rh(s) -0.05 -2.88 -0.05; Rh(s) -1.39 -0.56 -0.16; Rh(s) -0.06 1.71 -0.11; Rh(s) 1.32 -0.59 -0.14; O(l) 2.55 3.29 1.14; O(l) -2.62 3.32 1.15; O(l) -0.03 -6.10 1.15"}}, "notes": ["Rh(EtCp)(chd)* is bound differently on the clean face (C to 1 Rh (×4)), so the two faces' values are of unlike states."], "doubts": ["The barrier to getting through the layer from the gas has no estimate here, and may be what limits this step.", "Some of these results are doubtful; see the notes after them."], "notes_on_the_results": {"doubts": ["Rh(EtCp)(chd)* has a moment, but r²SCAN+rVV10 would make the whole slab a magnet. So that method ran without spin, and its energy includes rev-vdW-DF2's change with spin, of -0.01 eV.", "Rh(EtCp)(chd)* has no bond to the surface, but a Bader charge of +0.59 e in rev-vdW-DF2. The energy of such a transfer of charge depends on the cell's area, and these functionals tend to overstate it."]}, "run_times": ["a search for a fragment's layers with the learned potential PET-MAD (133 atoms): 1,316 s on 16 vCPUs (AMD EPYC).", "anneals by molecular dynamics, and relaxations with a learned potential, and not DFT (112 atoms): 91 s on one shared H100.", "relaxations with a learned potential, and not DFT (112 atoms): 1 s on one shared H100.", "rev-vdW-DF2 relaxation of a slab in our DFT code, 5 runs (112 atoms): 83 to 123 s each on 16 vCPUs (AMD EPYC).", "rev-vdW-DF2 single point on a slab in our DFT code, with a search for lower electronic states, 4 runs (112 to 143 atoms): 72 to 1,406 s each on 16 vCPUs (AMD EPYC, Intel Xeon).", "a search for a fragment's poses with the learned potential PET-MAD (131 atoms): 1,600 s on 16 vCPUs (AMD EPYC).", "a search for a step's saddles with the learned potential PET-MAD, 2 runs (131 to 143 atoms): 827 to 2,215 s each on 16 vCPUs (AMD EPYC).", "a search for a fragment's poses among spectators with the learned potential PET-MAD (143 atoms): 718 s on 16 vCPUs (Intel Xeon).", "rev-vdW-DF2 search for a saddle and its ends in our DFT code, with the learned potential PET-MAD choosing the steps (143 atoms): 2,082 s on 16 vCPUs (AMD EPYC).", "r²SCAN+rVV10 single point on a slab in our DFT code, with a search for lower electronic states, 2 runs (112 to 143 atoms): 408 to 1,186 s each on 16 vCPUs (AMD EPYC).", "optB88-vdW single point on a slab in our DFT code, with a search for lower electronic states, 2 runs (112 to 143 atoms): 104 to 461 s each on 16 vCPUs (AMD EPYC, Intel Xeon).", "RPBE single point on a slab in our DFT code, with a search for lower electronic states, 2 runs (112 to 143 atoms): 95 to 100 s each on 16 vCPUs (AMD EPYC).", "rev-vdW-DF2 force constants of an adsorbate by finite differences in our DFT code, 6 runs (143 atoms): 1,432 to 2,517 s each on 16 vCPUs (AMD EPYC, Intel Xeon)."]}